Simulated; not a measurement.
{"formula": "La4Al2S", "space_group": "C2/m", "property": "electric field gradients and quadrupole couplings", "method": {"name": "r²SCAN", "program": "dft", "known_error": "These runs use the DFT code's usual PAW data, as the ground state did."}, "notes": ["The gradients are for atoms at rest. Vzz is the tensor's principal value of largest size. A coupling is the size of eQVzz/h, for the isotope's tabulated quadrupole moment Q (Stone, IAEA, INDC(NDS)-0833, 2021). A site's number counts its element's sites in the structure's order.", "The gradients are those of the magnetic state, whose order, uneven filling of the orbitals or slight distortion can give a site a gradient or an asymmetry that the structure's symmetry forbids. Where it makes a site's atoms differ, the largest is given. An NQR line leaves out the hyperfine field of that order, which would split it.", "The remaining notes are on the crystal's structure and ground state.", "r²SCAN can give a metal moments that are too large, or that the real one lacks, and can choose the wrong order."], "caution": "Some of these results are doubtful; see the notes after them.", "values": {"sites": {"La1": {"Vzz_1e21_V_per_m2": 6.79, "asymmetry": 0.82, "isotope": "139La", "quadrupole_coupling_size_MHz": 33.8, "highest_NQR_line_MHz": 6.72}, "La2": {"Vzz_1e21_V_per_m2": 12.7, "asymmetry": 0.23, "isotope": "139La", "quadrupole_coupling_size_MHz": 63.4, "highest_NQR_line_MHz": 13.5}, "Al": {"Vzz_1e21_V_per_m2": -0.67, "asymmetry": 1.0, "isotope": "27Al", "quadrupole_coupling_size_MHz": 2.37, "highest_NQR_line_MHz": 0.628}, "S": {"Vzz_1e21_V_per_m2": 0.46, "asymmetry": 0.22, "isotope": "33S", "quadrupole_coupling_size_MHz": 0.779, "highest_NQR_line_MHz": 0.392}}}, "structure": {"cell": {"a": 13.039, "b": 4.425, "c": 9.062, "beta": 124.85}, "sites": [["La", "4i", 0.0939, 0, 0.3794], ["La", "4i", 0.3283, 0, 0.9158], ["Al", "4i", 0.3919, 0, 0.3374], ["S", "2a", 0, 0, 0]], "relaxed_in": "r²SCAN", "starting_structure": "a calculated one from the Alexandria database"}, "ground_state": {"method": "r²SCAN", "program": "dft", "energy_above_hull_meV_per_atom": 89, "magnetic_order": "ferromagnetic", "kind_of_order_is_decided_in_this_method": false}, "notes_on_the_results": {"notes": ["By Löwdin's projections in the DFT code, Al's p orbital along the axis of Vzz holds 0.80 electrons, and the two across it 0.82 each on average. These counts move charge from anions to cations, so they compare only between sites with like neighbours, and to about 0.03 electron. In our tests an imbalance of under 0.2 electron followed the gradient poorly.", "At La1, La2 and S, a coarser mesh of k-points may change the gradient by up to a quarter, or by 0.04 × 10²¹ V/m² where it is small.", "Where the asymmetry is near 1, Vzz's sign and axis say little.", "The remaining notes are on the crystal's structure and ground state.", "The magnetic order is undecided, since a rougher run with opposed spins, which are slight within the atomic spheres, ended near or below parallel spins and wasn't followed up."]}, "run_times": {"this_property": ["r²SCAN single point with electric field gradients (7 atoms, 1,944 k-points, spin-polarised): 4.3 min on 16 vCPUs (Intel Xeon).", "r²SCAN single point with electric field gradients on a coarser k-mesh as a check (7 atoms, 882 k-points, spin-polarised): 2.3 min on 16 vCPUs (Intel Xeon).", "r²SCAN single point, 2 runs (7 atoms, 450 k-points, spin-polarised): 61 to 74 s each on 16 vCPUs (Intel Xeon).", "Together these used 2.4 vCPU-hours."]}}